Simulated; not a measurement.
{"formula": "W4MoO12", "space_group": "P1", "property": "a calculation that gave no result", "of": {"calculation": "a hybrid functional", "settings": {"hybrid": "HSE06"}}, "method": {"name": "a hybrid functional, for the crystal as relaxed in r²SCAN+U (U = 3 eV on W and 2.7 eV on Mo)", "program": "dft"}, "notes": ["Those differ slightly, which adds to the error of any difference between the runs, and can by itself fail a check.", "The remaining notes are on the crystal's structure and ground state.", "The gap in r²SCAN+U may be too narrow, but a U on Mo or W can also open a gap in a crystal that is really a metal.", "The magnetic orders were compared without spin–orbit coupling, which is strong on W, and can change which is lowest.", "r²SCAN+U can choose the wrong magnetic order, or give one to a crystal that really has none.", "With a U, an order of the d orbitals can distort a crystal far more than it really does."], "caution": "The crystal's structure or ground state is in some doubt; see the notes after the results.", "structure": {"cell": {"a": 6.496, "b": 6.518, "c": 10.593, "alpha": 87.97, "beta": 87.74, "gamma": 71.73}, "sites": [["W", "1a", 0, 0, 0], ["W", "1a", 0.003, 0.0244, 0.4814], ["W", "1a", 0.2497, 0.2457, 0.7493], ["W", "1a", 0.2733, 0.2625, 0.2377], ["W", "1a", 0.4897, 0.5136, 0.5048], ["W", "1a", 0.5047, 0.5158, 0.9813], ["W", "1a", 0.7503, 0.7451, 0.2486], ["W", "1a", 0.7715, 0.763, 0.7377], ["Mo", "1a", 0.5021, 0.0166, 0.4929], ["Mo", "1a", 0.9977, 0.5012, 0.9987], ["O", "1a", 0.0303, 0.5322, 0.1941], ["O", "1a", 0.0434, 0.1699, 0.3406], ["O", "1a", 0.1429, 0.188, 0.0856], ["O", "1a", 0.1521, 0.0443, 0.8507], ["O", "1a", 0.1786, 0.1524, 0.5862], ["O", "1a", 0.2094, 0.7031, 0.0229], ["O", "1a", 0.295, 0.8073, 0.4662], ["O", "1a", 0.3248, 0.3578, 0.9062], ["O", "1a", 0.3472, 0.4654, 0.6467], ["O", "1a", 0.3584, 0.3303, 0.4051], ["O", "1a", 0.4667, 0.353, 0.1444], ["O", "1a", 0.4748, 0.9817, 0.2966], ["O", "1a", 0.5284, 0.0421, 0.7114], ["O", "1a", 0.5489, 0.6569, 0.8383], ["O", "1a", 0.6384, 0.6997, 0.5832], ["O", "1a", 0.6538, 0.553, 0.3452], ["O", "1a", 0.6811, 0.648, 0.0839], ["O", "1a", 0.7038, 0.2123, 0.5239], ["O", "1a", 0.8015, 0.3004, 0.9675], ["O", "1a", 0.8179, 0.8703, 0.4077], ["O", "1a", 0.8491, 0.9563, 0.1485], ["O", "1a", 0.863, 0.814, 0.9059], ["O", "1a", 0.9613, 0.8576, 0.6449], ["O", "1a", 0.9775, 0.4699, 0.7792]], "relaxed_in": "r²SCAN+U (U = 3 eV on W and 2.7 eV on Mo)", "starting_structure": "a calculated one from the Alexandria database"}, "ground_state": {"method": "r²SCAN+U", "program": "dft", "energy_above_hull_meV_per_atom": 127, "magnetic_order": "antiferromagnetic"}, "notes_on_the_results": {"notes": ["It could not be settled whether the bands cross in HSE06.", "The remaining notes are on the crystal's structure and ground state.", "The crystal's relaxation began in space group I4/mmm with 17 atoms in the primitive cell, and didn't keep that symmetry.", "Against the structure on which the magnetic orders were first compared, the lowest one's relaxation shifts atoms by up to 0.17 Å.", "A U works against bonds between atoms of Mo or W, and favours moments in their place: in our tests with r²SCAN, it removed the pairs of MoO₂'s measured structure, and took the real La₂Mo₂O₇ from 9 to 67 meV per atom above the hull. Here such atoms have moments and lie near enough to bond, so those moments, the structure and any gap may be false, and the crystal may seem more stable than it is."]}, "run_times": {"this_calculation": ["HSE06 single point with band energies, 2 runs (68 atoms, 8 k-points, spin-polarised): 3.1 min (bands at 1 k-point) and 6.7 min (bands at 7 k-points) on 32 vCPUs (AMD EPYC).", "PBEsol+U single point, 4 runs (68 atoms, 8 k-points, spin-polarised): 22 to 35 s each on 16 vCPUs (AMD EPYC), summing to 1.9 min.", "PBEsol+U search for the lowest filling of the orbitals (68 atoms, 8 k-points, spin-polarised, light settings): 5.9 min on 16 vCPUs (AMD EPYC).", "HSE06 single point with band energies (68 atoms, 8 k-points, bands at 1 k-point, spin-polarised): 37 min on 32 vCPUs (AMD EPYC).", "Together these used 27 vCPU-hours."]}}